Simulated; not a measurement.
{"material": "amorphous SiO₂/largely crystalline HfO₂ with an oxide layer of 75% Ga and 25% Ti", "family": "dipole layers between amorphous silica and largely crystalline hafnia", "design": {"dopant": "Ga", "codopant": "Ti", "share": 25}, "added_cations_1e14_per_cm2": {"Ga": 5.44, "Ti": 1.81}, "method": "Learned potentials made this structure. NEP89 quenched the two films, and PET-MAD relaxed them, and then, with every mass set to 25 u, melted the middle of the stack at 5000 K, held it at 3200 K for 4.5 ps, cooled it to 1400 K in 9 ps and then to 100 K, and relaxed it. r²SCAN at 500 eV (PAW, Γ point, dipole correction) then relaxed it for up to 12 steps, towards 0.12 eV/Å. Atoms tagged 0 stayed where the potentials put them, and those tagged 2 moved as one body. The undoped stacks' and crystalline oxides' values were calculated beforehand in the DFT code, with the same PAW files. A threshold shift is the vacuum step of a blank, which is the same stack with a layer of HfO₂, less this stack's.", "check_against_measurements": "This method missed its check: for six elements, differences between mean shifts were 0.32 V off, where 0.25 was allowed and predicting no change gives 0.44. That supports a large change's direction, and not its size. The other quantities are unchecked. No measured shift was compared for Ga. Measured with Ti alone, in other stacks: about +0.25 V for 1 nm of its oxide (Maeng et al., Applied Physics Letters 96, 082905, 2010).", "limits": "There is no silicon channel, gate metal or fixed charge, and the layer was put at the interface by hand. The potentials have no explicit long-range electrostatics. PET-MAD's energies favour large dipoles more than r²SCAN's do, so it probably exaggerates differences between layers. The slab's free faces can set its gap. The melt's height is fixed by an assumed volume for each oxide, which the added thickness mostly repeats.", "note": "This is one small glass. Its step scatters from glass to glass by 0.6 to 1.2 V, depending on the layer, so only the mean of many is a prediction. A state's shares are as the DFT code divides it among the atoms, and another division would give other shares.", "zero_of_the_shifts": "The blank only adds HfO₂ to HfO₂, which should shift nothing, yet its vacuum step lies 0.26 ± 0.05 V from that of the stack with no layer, for an unknown cause. So the zero of these shifts is unsure by about that much, and those from the blank were mostly more negative than the measured ones.", "threshold_shift_of_all_cells_V": {"mean": 0.077, "standard_error": 0.066, "cells": 128, "mean_from_the_stack_with_no_layer": 0.342}, "r2SCAN": {"vacuum_step_hafnia_less_silica_eV": -2.257, "slab_gap_eV": 3.375, "highest_filled_state_shares": {"O": 0.95, "Si": 0.02, "Hf": 0.01, "Ti": 0.01, "Ga": 0.01}, "lowest_empty_state_shares": {"O": 0.24, "Si": 0.0, "Hf": 0.05, "Ti": 0.68, "Ga": 0.03}, "threshold_shift_V": 0.48, "largest_force_left_eV_per_angstrom": 0.088, "dopants": {"Ga": {"effective_coordination_number": 4.17, "oxygen_bond_angstrom": 1.866, "share_of_its_oxygens_on_Si": 0.35, "share_of_its_oxygens_on_Hf": 0.45}, "Ti": {"effective_coordination_number": 3.99, "oxygen_bond_angstrom": 1.85, "share_of_its_oxygens_on_Si": 0.22, "share_of_its_oxygens_on_Hf": 0.33}}, "Si_O_Si_bridges": 43, "oxygens_on_one_Si": 10, "O_O_bonds": 0}, "structure_from_the_learned_potentials": {"cell_angstrom": [10.5, 10.5, 29.0], "elements": "O O Si O Si Si Si O O O O Si O O O O O O O Si O Si O Si O Si Si O O Si O Si O O O O O Si O O Si O Si Si O O Si O O O O Si Si O O O Si O Si O O O O O O O O Si O Si Si O O O O O Hf O O Hf Hf Hf O O Hf O O O O O Hf O O Hf Hf Hf Hf O O O O O Hf O Hf O O O Hf O O O O O O O Hf Hf Hf Hf Hf O Hf Hf O O O O O O Hf O O Hf O O O Hf O O Hf O O O O Ti Ga O Ga Ga O O O O Ga O O O O O Ga O Ga Ti O", "tags": "101011100100100101101010100100100100001110111010000001001110011101100010112121111111211222211212121111211221211222221111112121111111211112211111111111111111111111111", "positions_angstrom": [[3.412, 1.258, 9.944], [4.858, 1.587, 7.594], [4.791, 6.595, 9.515], [4.294, 5.002, 6.672], [9.751, 1.281, 10.87], [2.378, 1.719, 11.132], [4.586, 7.819, 12.27], [9.667, 4.363, 6.076], [8.791, 8.791, 8.22], [0.841, 1.436, 10.704], [9.619, 6.216, 7.74], [8.195, 3.984, 6.697], [3.994, 5.38, 10.288], [8.882, 0.385, 5.125], [7.023, 5.058, 6.341], [8.943, 2.612, 10.551], [2.601, 3.229, 5.861], [10.05, 1.406, 17.006], [7.187, 4.544, 10.527], [2.325, 1.642, 5.961], [4.895, 6.77, 13.451], [7.65, 1.052, 5.971], [2.974, 7.966, 12.142], [9.894, 7.629, 8.476], [7.422, 7.841, 13.303], [5.708, 5.776, 6.929], [1.197, 8.036, 6.2], [1.009, 6.534, 11.367], [0.794, 8.129, 7.798], [0.125, 5.529, 6.646], [5.238, 7.513, 10.781], [8.999, 10.402, 8.226], [2.305, 1.253, 7.564], [5.207, 9.203, 12.806], [0.942, 1.291, 5.219], [7.701, 0.554, 7.523], [5.988, 5.991, 8.517], [3.509, 1.893, 8.471], [9.171, 6.18, 12.454], [7.004, 5.121, 13.455], [3.554, 4.528, 11.61], [0.524, 9.231, 5.348], [8.033, 6.389, 13.576], [6.472, 9.058, 13.801], [1.273, 6.964, 14.036], [8.339, 3.732, 8.294], [1.973, 6.78, 12.605], [3.242, 3.494, 8.481], [4.696, 9.592, 7.037], [5.389, 7.23, 6.267], [7.774, 2.646, 5.918], [4.857, 0.524, 6.336], [4.173, 8.086, 6.945], [9.801, 4.933, 10.199], [3.883, 7.493, 8.439], [3.593, 0.827, 5.352], [8.537, 3.989, 9.862], [2.692, 1.002, 12.511], [9.977, 6.273, 11.059], [1.544, 5.079, 7.306], [6.196, 0.616, 5.438], [9.317, 0.894, 12.391], [4.837, 4.072, 12.549], [9.666, 7.496, 10.064], [0.556, 6.672, 5.58], [9.232, 0.223, 9.776], [2.601, 3.318, 11.21], [10.387, 0.167, 5.705], [2.803, 8.039, 6.084], [2.924, 4.26, 7.076], [7.948, 1.299, 13.229], [10.269, 0.291, 7.316], [5.159, 2.738, 20.59], [8.555, 1.013, 21.013], [6.176, 4.52, 22.051], [4.995, 9.896, 17.518], [1.901, 6.266, 23.028], [5.135, 6.29, 20.614], [2.471, 6.085, 17.448], [1.687, 6.274, 19.319], [6.894, 6.036, 17.405], [3.696, 1.005, 17.191], [3.314, 0.772, 15.356], [8.552, 8.022, 21.07], [9.586, 1.017, 22.806], [7.688, 9.721, 19.316], [10.07, 9.698, 18.493], [6.174, 1.019, 22.058], [8.372, 2.767, 23.152], [3.23, 8.018, 22.989], [7.064, 6.272, 21.433], [8.498, 6.324, 15.142], [6.029, 4.68, 15.958], [1.901, 9.763, 23.031], [4.167, 8.019, 21.168], [7.064, 2.768, 21.433], [1.709, 2.868, 19.318], [8.37, 6.262, 23.148], [0.095, 3.422, 18.128], [3.258, 4.47, 19.268], [6.925, 2.208, 12.453], [3.094, 1.047, 19.24], [9.588, 4.518, 22.793], [3.17, 8.043, 19.272], [6.947, 3.046, 17.299], [3.226, 1.016, 22.979], [0.149, 2.76, 22.09], [5.016, 6.648, 17.422], [7.064, 9.77, 21.436], [8.536, 4.47, 21.098], [2.69, 6.286, 21.166], [8.369, 9.764, 23.159], [0.148, 6.265, 22.092], [0.148, 9.763, 22.101], [6.173, 8.019, 22.06], [0.861, 4.513, 23.866], [4.206, 4.514, 21.151], [4.149, 1.012, 21.138], [7.1, 9.623, 16.923], [9.296, 4.538, 19.188], [4.129, 4.528, 17.328], [0.615, 4.934, 15.821], [9.586, 8.018, 22.802], [9.155, 8.022, 19.13], [3.228, 4.519, 22.978], [0.668, 7.981, 19.835], [2.602, 9.796, 21.152], [2.192, 9.753, 17.405], [5.008, 2.523, 17.094], [7.758, 6.207, 19.412], [3.846, 8.235, 17.387], [5.109, 9.768, 20.619], [0.861, 1.018, 23.875], [9.021, 0.912, 18.904], [8.415, 4.618, 17.225], [7.97, 2.833, 19.219], [0.725, 4.616, 20.08], [1.9, 2.765, 23.026], [0.86, 8.012, 23.873], [7.416, 1.087, 17.461], [1.484, 9.856, 19.336], [2.452, 2.858, 17.314], [0.53, 1.192, 19.65], [2.685, 2.765, 21.182], [7.253, 10.422, 13.608], [9.88, 6.16, 16.349], [2.017, 1.06, 14.146], [0.75, 2.246, 14.785], [1.396, 8.918, 15.684], [5.139, 5.158, 14.238], [6.104, 8.869, 15.376], [8.722, 9.886, 15.844], [3.587, 4.923, 15.351], [7.913, 7.81, 17.438], [2.178, 6.128, 15.452], [8.453, 1.922, 14.659], [2.756, 5.371, 12.717], [0.745, 10.192, 14.622], [0.218, 7.694, 16.339], [10.14, 6.25, 18.342], [6.634, 3.907, 12.084], [5.965, 4.455, 18.422], [0.752, 3.088, 16.396], [9.756, 0.777, 15.367], [2.96, 7.949, 15.636]]}, "structure_after_r2SCAN": {"cell_angstrom": [10.5, 10.5, 29.0], "elements": "O O Si O Si Si Si O O O O Si O O O O O O O Si O Si O Si O Si Si O O Si O Si O O O O O Si O O Si O Si Si O O Si O O O O Si Si O O O Si O Si O O O O O O O O Si O Si Si O O O O O Hf O O Hf Hf Hf O O Hf O O O O O Hf O O Hf Hf Hf Hf O O O O O Hf O Hf O O O Hf O O O O O O O Hf Hf Hf Hf Hf O Hf Hf O O O O O O Hf O O Hf O O O Hf O O Hf O O O O Ti Ga O Ga Ga O O O O Ga O O O O O Ga O Ga Ti O", "tags": "101011100100100101101010100100100100001110111010000001001110011101100010112121111111211222211212121111211221211222221111112121111111211112211111111111111111111111111", "positions_angstrom": [[3.492, 1.258, 9.933], [4.858, 1.587, 7.594], [4.846, 6.646, 9.506], [4.294, 5.002, 6.672], [9.88, 1.333, 10.848], [2.525, 1.74, 11.15], [4.906, 7.892, 12.245], [9.667, 4.363, 6.076], [8.791, 8.791, 8.22], [0.968, 1.553, 10.729], [9.619, 6.216, 7.74], [8.195, 3.984, 6.697], [4.084, 5.438, 10.315], [8.882, 0.385, 5.125], [7.023, 5.058, 6.341], [9.073, 2.679, 10.555], [2.601, 3.229, 5.861], [10.548, 1.56, 16.96], [7.481, 4.717, 10.54], [2.325, 1.642, 5.961], [5.257, 6.84, 13.407], [7.65, 1.052, 5.971], [3.29, 8.046, 12.169], [9.894, 7.629, 8.476], [7.878, 7.935, 13.259], [5.708, 5.776, 6.929], [1.197, 8.036, 6.2], [1.308, 6.647, 11.31], [0.794, 8.129, 7.798], [0.125, 5.529, 6.646], [5.424, 7.57, 10.715], [8.999, 10.402, 8.226], [2.305, 1.253, 7.564], [5.614, 9.235, 12.8], [0.942, 1.291, 5.219], [7.701, 0.554, 7.523], [5.988, 5.991, 8.517], [3.509, 1.893, 8.471], [9.574, 6.138, 12.441], [7.385, 5.221, 13.402], [3.786, 4.572, 11.657], [0.524, 9.231, 5.348], [8.453, 6.458, 13.539], [6.854, 9.072, 13.831], [1.628, 7.097, 14.05], [8.339, 3.732, 8.294], [2.253, 6.876, 12.58], [3.242, 3.494, 8.481], [4.696, 9.592, 7.037], [5.389, 7.23, 6.267], [7.774, 2.646, 5.918], [4.857, 0.524, 6.336], [4.173, 8.086, 6.945], [10.094, 4.934, 10.116], [3.883, 7.493, 8.439], [3.593, 0.827, 5.352], [8.751, 4.06, 9.812], [2.887, 0.904, 12.443], [10.288, 6.272, 11.001], [1.544, 5.079, 7.306], [6.196, 0.616, 5.438], [9.476, 0.926, 12.377], [5.149, 4.188, 12.508], [9.797, 7.486, 10.073], [0.556, 6.672, 5.58], [9.327, 0.283, 9.758], [2.856, 3.314, 11.348], [10.387, 0.167, 5.705], [2.803, 8.039, 6.084], [2.924, 4.26, 7.076], [8.214, 1.381, 13.33], [10.269, 0.291, 7.316], [5.866, 2.844, 20.506], [9.252, 1.106, 20.931], [6.887, 4.628, 21.958], [5.598, 10.008, 17.429], [2.612, 6.375, 22.935], [5.843, 6.4, 20.529], [3.092, 6.219, 17.365], [2.362, 6.376, 19.24], [7.512, 6.129, 17.308], [4.341, 1.122, 17.096], [3.914, 0.92, 15.258], [9.28, 8.128, 20.97], [10.297, 1.126, 22.713], [8.354, 9.796, 19.225], [10.749, 9.818, 18.442], [6.886, 1.128, 21.966], [9.083, 2.876, 23.06], [3.942, 8.126, 22.896], [7.775, 6.38, 21.34], [8.979, 6.4, 15.09], [6.604, 4.789, 15.892], [2.612, 9.872, 22.939], [4.869, 8.129, 21.064], [7.776, 2.877, 21.34], [2.377, 2.97, 19.251], [9.081, 6.37, 23.055], [0.781, 3.548, 18.045], [3.942, 4.58, 19.184], [7.16, 2.322, 12.63], [3.77, 1.156, 19.152], [10.299, 4.626, 22.7], [3.872, 8.16, 19.161], [7.597, 3.121, 17.2], [3.938, 1.124, 22.886], [0.861, 2.868, 21.997], [5.632, 6.724, 17.389], [7.776, 9.878, 21.343], [9.241, 4.576, 21.016], [3.397, 6.397, 21.076], [9.081, 9.872, 23.066], [0.86, 6.374, 21.999], [0.86, 9.872, 22.008], [6.885, 8.128, 21.967], [1.572, 4.621, 23.773], [4.916, 4.625, 21.057], [4.855, 1.122, 21.046], [7.678, 9.691, 16.872], [9.966, 4.645, 19.098], [4.778, 4.624, 17.257], [1.209, 5.076, 15.757], [10.298, 8.126, 22.709], [9.854, 8.114, 19.014], [3.94, 4.628, 22.885], [1.358, 8.085, 19.744], [3.311, 9.902, 21.065], [2.818, 9.85, 17.32], [5.652, 2.626, 17.01], [8.436, 6.301, 19.333], [4.485, 8.318, 17.236], [5.819, 9.881, 20.533], [1.572, 1.126, 23.782], [9.649, 0.992, 18.825], [9.066, 4.728, 17.137], [8.648, 2.933, 19.142], [1.401, 4.716, 20.018], [2.611, 2.873, 22.933], [1.571, 8.12, 23.78], [7.97, 1.151, 17.454], [2.168, 9.971, 19.265], [3.091, 2.957, 17.235], [1.2, 1.312, 19.559], [3.394, 2.873, 21.095], [7.492, 10.543, 13.836], [10.44, 6.283, 16.25], [2.532, 1.138, 14.148], [1.281, 2.374, 14.751], [1.921, 9.008, 15.678], [5.618, 5.247, 14.186], [6.588, 8.746, 15.418], [9.266, 9.997, 15.77], [4.132, 5.0, 15.308], [8.536, 7.902, 17.375], [2.747, 6.234, 15.344], [8.87, 2.04, 14.689], [2.993, 5.44, 12.761], [1.263, 10.318, 14.674], [0.693, 7.862, 16.365], [10.812, 6.334, 18.261], [6.946, 3.974, 12.046], [6.639, 4.535, 18.339], [1.399, 3.245, 16.326], [10.266, 0.931, 15.335], [3.484, 8.037, 15.529]]}, "run_times": ["melt and quench of 2 cells with the learned potential PET-MAD, 64 runs (165 atoms): 2,139 to 5,651 s each on 4 vCPUs (AMD EPYC, Intel Xeon).", "r²SCAN relaxation, 128 runs (165 atoms): 107 to 778 s each on 16 vCPUs (AMD EPYC, Intel Xeon).", "HSE06 single point, 4 runs (165 atoms): 545 to 797 s each on 16 vCPUs (AMD EPYC)."]}